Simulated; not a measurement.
{"formula": "SrCuScSe3", "space_group": "Cmcm", "property": "band gap under pressure", "method": {"name": "r²SCAN, from cells of slightly less and more volume with the shape and atoms relaxed, at 0 K", "program": "dft", "known_error": "In our tests of r²SCAN on nine mostly stiff crystals without moments, the gap's dE/d ln V was on average 1.0 eV from the measured one and its dE/dP 7 meV per GPa, though a soft crystal's error per GPa can be many times that."}, "notes": ["The remaining notes are on the crystal's structure and ground state.", "r²SCAN puts Cu's and Ag's filled d levels too high, so such a compound's gap is typically 0.6 to 1.1 eV too narrow, and can close."], "caution": "Some of these results are doubtful; see the notes after them.", "structure": {"cell": {"a": 3.987, "b": 13.438, "c": 10.186}, "sites": [["Sr", "4c", 0, 0.2484, 0.25], ["Cu", "4c", 0, 0.5296, 0.25], ["Sc", "4a", 0, 0, 0], ["Se", "4c", 0, 0.9249, 0.25], ["Se", "8f", 0, 0.366, 0.5573]], "relaxed_in": "r²SCAN", "starting_structure": "a calculated one, made by putting other elements into a structure from the Materials Project or the Crystallography Open Database and relaxing it with the learned potential PET-OMat"}, "values": {"gap_slope_with_pressure_meV_per_GPa": -15.8, "gap_slope_with_log_volume_eV": 0.89, "least_direct_gap_slope_with_log_volume_eV": -0.15, "hydrostatic_bulk_modulus_GPa": 56.1}, "ground_state": {"method": "r²SCAN", "program": "dft", "energy_above_hull_meV_per_atom": 0, "band_gap_eV": 0.94, "magnetic_order": "none"}, "notes_on_the_results": {"notes": ["With 2% less and more volume (steps of 0.02 in ln V), and the shape and atoms relaxed, the pressure changes by +1.18 and −1.07 GPa, which is a bulk modulus of 56.1 GPa. Each 1% of volume changes a by 0.26%, b by 0.41% and c by 0.34%.", "The r²SCAN gap changes by −19 meV when squeezed and by +17 meV when stretched, so dE/d ln V is 0.89 eV and dE/dP is −15.8 meV per GPa.", "The least direct gap changes by +3 meV when squeezed and by −3 meV when stretched, so its dE/d ln V is −0.15 eV and its dE/dP is 2.7 meV per GPa.", "A slope of under 1 eV in the volume is within the method's error, so even its sign is unsure."]}, "run_times": {"this_property": ["r²SCAN relaxation in a fixed cell, 6 runs (12 atoms, 180 k-points): from 11 s (1 step) to 19 s (4 steps) on 16 vCPUs (AMD EPYC), summing to 95 s.", "r²SCAN single point with band energies, 3 runs (12 atoms, 96 k-points, bands at 31 k-points): 19 to 23 s each on 4 vCPUs (AMD EPYC), summing to 64 s.", "Together these used 30 vCPU-minutes."]}}